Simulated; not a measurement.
{"formula": "CdZnSn2As4", "space_group": "I-4", "property": "quasiparticle band gap", "method": {"name": "G₀W₀ from HSE06, without phonons or spin–orbit coupling, but for the values that name the coupling", "program": "dft", "known_error": "In our tests on six crystals whose gaps in r²SCAN are too narrow to start from, G₀W₀ from HSE06 without spin–orbit coupling was 0.1 to 0.5 eV wider than the measured gap."}, "notes": ["For the gap with spin–orbit coupling, each band edge is moved as the coupling moves it in r²SCAN.", "The DFT code gives the quasiparticle levels, and our own scripts extrapolate them in plane waves and k-points and interpolate them onto a denser mesh of k-points.", "The remaining notes are on the crystal's structure and ground state.", "The ground state's two gaps alone don't show whether spin–orbit coupling has inverted the bands."], "values": {"band_gap_eV": 0.57, "gap_type": "direct", "valence_top_at": "Γ", "conduction_bottom_at": "Γ", "least_direct_gap_eV": 0.57, "numerical_error_eV": 0.06, "quasiparticle_weight_at_valence_top": 0.75, "quasiparticle_weight_at_conduction_bottom": 0.76, "gap_between_the_same_states_in_HSE06_eV": 0.51, "gap_between_the_same_states_with_bare_exchange_eV": 4.9, "band_gap_with_spin_orbit_eV": 0.48, "least_direct_gap_with_spin_orbit_eV": 0.48}, "structure": {"cell": {"a": 5.968, "c": 11.874}, "sites": [["Cd", "2a", 0, 0, 0], ["Zn", "2c", 0, 0.5, 0.25], ["Sn", "2b", 0, 0, 0.5], ["Sn", "2d", 0, 0.5, 0.75], ["As", "8g", 0.2376, 0.26, 0.3698]], "relaxed_in": "r²SCAN+rVV10", "starting_structure": "a calculated one from the Open Quantum Materials Database"}, "ground_state": {"method": "r²SCAN+rVV10", "program": "dft", "energy_above_hull_meV_per_atom": 6, "band_gap_eV": 0.15, "band_gap_with_spin_orbit_eV": 0.06, "magnetic_order": "none"}, "notes_on_the_results": {"notes": ["On 64 k-points, with the screening and the empty bands cut off at 100 eV, G₀W₀'s gap is an unconverged 0.64 eV. Extrapolating the mesh, from 32 and 64 points, changes that by +0.04 eV. Extrapolating the basis, by runs with harder PAW files and cutoffs of up to 260 eV on a coarser mesh, and by a remainder that is fitted to higher cutoffs in small cells, changes it by −0.11 eV. The numerical error is about ±0.06 eV, mostly from the basis.", "With the coupling, r²SCAN's least direct gap is 0.08 eV. Its bands are taken not to be inverted, since the states on the gap's two sides don't exchange their weights on the elements."]}, "run_times": {"this_property": ["G₀W₀@HSE06 quasiparticle energies with their ground state, 5 runs (8 atoms): from 21 s (4 k-points, 589 bands, 105 eV screening cutoff) to 73 s (4×4×4 k-mesh, 540 bands, 100 eV screening cutoff) on 16 vCPUs (AMD EPYC), summing to 3.4 min.", "G₀W₀@HSE06 quasiparticle energies with their ground state (8 atoms, 4 k-points, 540 bands, 100 eV screening cutoff): 22 s on 4 vCPUs (AMD EPYC).", "r²SCAN+rVV10 single point with band energies (8 atoms, 128 k-points, bands at 11 k-points): 13 s on 4 vCPUs (AMD EPYC).", "r²SCAN single point, 2 runs (8 atoms): 10 s (200 k-points) and 11 s (4×4×4 k-mesh) on 4 vCPUs (AMD EPYC).", "r²SCAN single point with band energies, 3 runs (8 atoms, 128 k-points): from 14 s (bands at 3 k-points) to 27 s (bands at 97 k-points) on 4 vCPUs (AMD EPYC), summing to 56 s.", "r²SCAN+SOC single point with band energies, 2 runs (8 atoms, 75 k-points): 13 s (bands at 6 k-points) and 14 s (with a search for the band edges over many further k-points) on 16 vCPUs (AMD EPYC).", "r²SCAN single point with band energies (8 atoms, 75 k-points, bands at 6 k-points): 10 s on 4 vCPUs (AMD EPYC).", "Together these used 69 vCPU-minutes."]}}